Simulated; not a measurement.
{"formula": "UTi2O6", "space_group": "C2/m", "property": "band gap", "method": {"name": "HSE06, without phonons or spin–orbit coupling", "program": "dft", "known_error": "We have no test on such magnets, and in our tests on four magnetic dioxides of actinides HSE06 missed the measured gap by 0.3 eV on average."}, "notes": ["The least direct gap is taken within one spin.", "Spin–orbit coupling, which is left out, splits a partly filled f shell, and may change this gap markedly.", "Coordinates of k are in the reciprocal axes of the conventional cell.", "The remaining notes are on the crystal's structure and ground state.", "The ground state's moments on uranium are the spins alone, without the orbital moments that spin–orbit coupling brings. The real moments on uranium, and their order, may be quite different, or they may vanish.", "r²SCAN+U can choose the wrong magnetic order, or give one to a crystal that really has none."], "caution": "The crystal's structure or ground state is in some doubt; see the notes after the results.", "values": {"band_gap_eV": 2.21, "gap_type": "indirect", "valence_top_at": "zone-boundary point k = (0.5, 0.5, −0.5)", "conduction_bottom_at": "zone-boundary point k = (1, 0, −0.5)", "least_direct_gap_eV": 2.5, "least_direct_gap_at": "zone-boundary point k = (0, 0, 0.5)", "band_gap_with_spin_orbit_eV": null, "sizes_of_the_largest_moments_within_atomic_spheres_μB": {"U": 1.69}}, "structure": {"cell": {"a": 9.867, "b": 3.792, "c": 6.914, "beta": 118.93}, "sites": [["U", "2a", 0, 0, 0], ["Ti", "4i", 0.1778, 0, 0.6102], ["O", "4i", 0.0235, 0, 0.6929], ["O", "4i", 0.2796, 0, 0.4052], ["O", "4i", 0.348, 0, 0.8947]], "relaxed_in": "r²SCAN+U (U = 1 eV on uranium and 1.4 eV on Ti)", "starting_structure": "a measured one from the Crystallography Open Database"}, "ground_state": {"method": "r²SCAN+U", "program": "dft", "energy_above_hull_meV_per_atom": 0, "band_gap_eV": 1.34, "band_gap_with_spin_orbit_eV": 1.18, "magnetic_order": "ferromagnetic", "kind_of_order_is_decided_in_this_method": false}, "notes_on_the_results": {"notes": ["Both edges belong to the majority spin.", "HSE06 with spin–orbit coupling isn't set up here for magnets. The change that the coupling makes in r²SCAN+U would leave a gap of 2.05 eV, but what it does to this partly filled shell there needn't hold in HSE06.", "The remaining notes are on the crystal's structure and ground state.", "The magnetic order is undecided, since the lowest states are too close to rank with confidence.", "The gap depends on the order: in r²SCAN+U and on the same k-points, another state, with opposed spins and no net moment, has a gap that is 0.06 eV wider."]}, "run_times": {"this_property": ["HSE06 single point with band energies, 2 runs (9 atoms, 81 k-points, bands at 7 k-points, spin-polarised): 3.1 to 4.6 min each on 16 vCPUs (AMD EPYC).", "PBEsol+U single point, 2 runs (9 atoms, 30 k-points, spin-polarised): 9 to 10 s each on 4 vCPUs (AMD EPYC).", "PBEsol+U search for the lowest filling of the orbitals (9 atoms, 30 k-points, spin-polarised, light settings): 58 s on 4 vCPUs (AMD EPYC).", "Together these used 2.1 vCPU-hours."]}}